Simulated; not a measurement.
{"material": "amorphous SiO₂/largely crystalline HfO₂ with an oxide layer of 50% Gd and 50% La, at 10.9×10¹⁴ cations/cm²", "family": "thinner and thicker dipole layers between amorphous silica and largely crystalline hafnia", "design": {"dopant": "Gd", "codopant": "La", "share": 50, "cations": 12}, "added_cations_1e14_per_cm2": {"Gd": 5.44, "La": 5.44}, "method": "Learned potentials made this structure. NEP89 quenched the two films, and PET-MAD relaxed them, and then, with every mass set to 25 u, melted the middle of the stack at 5000 K, held it at 3200 K for 4.5 ps, cooled it to 1400 K in 9 ps and then to 100 K, and relaxed it. r²SCAN in VASP at 420 eV (PAW, Γ point, dipole correction) then relaxed it for up to 12 steps, towards 0.12 eV/Å. Atoms tagged 0 stayed where the potentials put them, and those tagged 2 moved as one body. A threshold shift is the vacuum step of a blank, which is the same stack with a layer of HfO₂, less this stack's. The learned potential is poor for open 4f shells, so it melted Y in place of Gd, and only the DFT relaxation tells the two apart. There Gd is trivalent, with its 4f electrons held in the core, so their levels are left out of the gap. Our DFT code has no PAW file of Eu, Gd or Yb with 4f in the core, so VASP calculated these cells. The undoped ones are our DFT code's. The blank's layer has as many cations as this one. What HSE06 adds to the blank is taken from a blank with eight. No cell was tested for whether bonds still join the silica to the hafnia.", "check_against_measurements": "At this dose the method failed its check. With La, Al and Y, mean shifts from the blank were 0.37 V off, where predicting no shift gives 0.29, though the three came out in the measured order. From the stack with no layer, which wasn't the check's zero, they were 0.20 V off. The measured values were interpolated or scaled from other doses, and the other elements and quantities are unchecked at this one. Measured with Gd alone, in other stacks: about −0.35 V from a cap of unknown dose, though +0.11 V without the gate's silicon overlayer (Caraveo-Frescas et al., Applied Physics Letters, 2012). Measured with La alone, in other stacks: −55 mV for each 10¹⁴/cm² (Suarez-Segovia et al., IEEE Electron Device Letters), and −0.35 V from a cap of unknown dose (Sato et al., VLSI Symposium 2008).", "limits": "There is no silicon channel, gate metal or fixed charge, and the layer was put at the interface by hand. The potentials have no explicit long-range electrostatics. PET-MAD's energies favour large dipoles more than r²SCAN's do, so it probably exaggerates differences between layers. The slab's free faces can set its gap. The melt's height is fixed by an assumed volume for each oxide, which the added thickness mostly repeats.", "note": "This is one small glass. Its step scatters from glass to glass by 0.6 to 1.2 V, depending on the layer, so only the mean of many is a prediction. A state's shares are of its weight inside VASP's PAW spheres, and another division would give other shares.", "zero_of_the_shifts": "The blank only adds HfO₂ to HfO₂, which should shift nothing, yet its vacuum step lies 0.41 ± 0.05 V from that of the stack with no layer, for an unknown cause. So the zero of these shifts is unsure by about that much, and those from the blank were mostly more negative than the measured ones.", "threshold_shift_of_all_cells_V": {"mean": -0.717, "standard_error": 0.077, "cells": 127, "mean_from_the_stack_with_no_layer": -0.307}, "r2SCAN": {"vacuum_step_hafnia_less_silica_eV": -1.519, "slab_gap_eV": 4.144, "highest_filled_state_shares": {"O": 0.91, "Si": 0.0, "Hf": 0.02, "Gd": 0.03, "La": 0.04}, "lowest_empty_state_shares": {"O": 0.15, "Si": 0.0, "Hf": 0.85, "Gd": 0.0, "La": 0.0}, "threshold_shift_V": -0.168, "largest_force_left_eV_per_angstrom": 0.232, "dopants": {"Gd": {"effective_coordination_number": 5.26, "oxygen_bond_angstrom": 2.277, "share_of_its_oxygens_on_Si": 0.23, "share_of_its_oxygens_on_Hf": 0.73}, "La": {"effective_coordination_number": 5.26, "oxygen_bond_angstrom": 2.415, "share_of_its_oxygens_on_Si": 0.43, "share_of_its_oxygens_on_Hf": 0.57}}, "Si_O_Si_bridges": 41, "oxygens_on_one_Si": 14, "O_O_bonds": 0}, "structure_from_the_learned_potentials": {"cell_angstrom": [10.5, 10.5, 31.0], "elements": "O O O O O Si O Si O O O O Si O Si O Si O Si O O O O Si O Si Si Si O Si O O O Si O Si Si O Si Si O O Si O O Si O Si O O O O O O O Si Si O O O O Si O O O O O O Si O O Si O Hf O O O O Hf Hf O O Hf O O Hf O O Hf O Hf O O O O O Hf O Hf O O O O O O O Hf O O O Hf Hf Hf O O Hf O Hf Hf O O O Hf Hf Hf O O O O O O Hf Hf Hf O O Hf O O O O O O Hf O O O Gd O O La La O O O La O Gd O O Gd Gd O Gd Gd La La O O O O O La O", "tags": "000101110101011001100000000101101110000000101101110011000101111110111101122221211211221121212222121122221221211221121212221111222112111211111212111111111111111111111111111111", "positions_angstrom": [[1.98, 3.914, 8.013], [7.871, 2.614, 8.131], [5.545, 5.747, 6.635], [4.288, 6.76, 9.084], [4.013, 0.08, 6.055], [2.629, 1.68, 11.998], [3.548, 4.781, 10.64], [9.292, 1.24, 14.345], [9.98, 6.447, 5.253], [7.861, 0.484, 14.734], [4.756, 4.007, 8.403], [7.153, 0.372, 12.232], [0.583, 4.335, 8.743], [5.722, 8.508, 10.629], [5.406, 8.147, 13.801], [0.914, 9.46, 8.992], [7.845, 2.907, 6.516], [9.673, 0.758, 12.831], [2.303, 10.189, 9.525], [8.814, 4.104, 5.995], [8.344, 1.584, 5.68], [6.611, 7.559, 8.312], [1.002, 4.284, 5.599], [5.262, 9.753, 6.671], [1.362, 9.98, 6.479], [8.335, 0.04, 6.203], [10.143, 5.045, 6.094], [8.686, 0.265, 11.601], [5.351, 8.254, 6.048], [8.674, 4.078, 15.24], [9.044, 9.302, 11.122], [2.798, 0.661, 8.306], [2.43, 1.359, 13.574], [6.567, 0.445, 13.73], [10.424, 0.888, 15.422], [9.176, 7.733, 5.892], [5.084, 4.227, 6.833], [10.095, 8.07, 7.188], [2.203, 3.553, 6.425], [0.196, 9.522, 7.544], [6.27, 3.27, 6.265], [4.989, 9.603, 8.258], [5.089, 2.842, 12.878], [9.394, 0.018, 7.458], [8.748, 1.304, 10.352], [4.671, 5.241, 9.551], [2.123, 1.965, 6.12], [2.066, 4.677, 11.278], [5.461, 9.796, 14.122], [6.126, 5.337, 10.352], [6.756, 10.362, 6.542], [8.835, 9.25, 5.274], [1.805, 5.559, 12.606], [4.083, 7.699, 13.053], [10.26, 2.956, 8.915], [2.582, 0.539, 6.707], [6.294, 7.138, 6.765], [3.249, 8.95, 9.947], [7.734, 7.048, 6.084], [3.009, 5.123, 15.874], [8.285, 3.868, 10.395], [7.223, 4.608, 11.365], [8.035, 5.742, 12.17], [8.116, 7.866, 15.931], [2.105, 0.558, 10.924], [10.331, 5.324, 7.696], [4.206, 3.901, 13.714], [0.937, 5.036, 10.155], [8.768, 2.637, 9.465], [4.214, 2.029, 11.767], [3.7, 4.014, 6.017], [4.74, 8.38, 9.372], [5.24, 2.404, 22.04], [1.752, 7.31, 24.219], [5.249, 0.627, 25.747], [0.001, 0.941, 23.92], [5.248, 3.434, 25.685], [0.48, 4.691, 20.402], [8.752, 2.06, 24.214], [3.237, 3.78, 17.605], [1.534, 9.972, 21.56], [1.749, 0.628, 25.742], [1.881, 6.155, 20.427], [7.235, 7.366, 20.242], [5.253, 8.687, 25.693], [5.253, 7.311, 24.223], [0.063, 7.275, 20.132], [8.684, 1.995, 22.078], [3.502, 9.976, 25.318], [1.769, 7.397, 22.121], [0.003, 9.978, 25.316], [1.265, 3.386, 16.968], [3.501, 0.942, 23.927], [8.752, 5.875, 25.744], [5.247, 5.874, 25.746], [7.006, 8.719, 23.742], [0.086, 8.717, 21.641], [0.001, 6.194, 23.925], [7.065, 3.135, 21.483], [4.658, 9.622, 16.877], [1.75, 5.874, 25.74], [3.501, 6.194, 23.924], [1.748, 3.434, 25.679], [7.001, 6.195, 23.931], [3.937, 0.056, 20.588], [3.495, 3.464, 23.729], [10.499, 4.723, 25.309], [1.711, 2.447, 21.993], [0.001, 8.714, 23.738], [8.695, 4.433, 21.52], [8.403, 0.441, 19.419], [3.497, 4.724, 25.311], [5.25, 2.06, 24.218], [9.044, 9.749, 20.915], [8.579, 5.555, 18.677], [7.003, 9.977, 25.323], [2.424, 5.574, 18.54], [1.75, 2.059, 24.211], [7.143, 8.823, 21.608], [1.755, 8.685, 25.688], [8.75, 3.436, 25.683], [10.496, 3.465, 23.726], [3.299, 9.042, 21.563], [6.384, 8.515, 16.982], [10.336, 3.006, 21.349], [3.207, 7.769, 19.935], [6.999, 3.468, 23.732], [7.002, 0.945, 23.933], [8.753, 8.686, 25.696], [3.513, 1.943, 16.818], [5.225, 4.236, 17.216], [7.0, 4.725, 25.316], [8.865, 6.153, 20.53], [3.486, 3.184, 21.436], [3.541, 2.881, 19.457], [8.756, 0.628, 25.744], [8.443, 6.856, 14.191], [3.465, 5.148, 21.195], [5.233, 7.914, 21.949], [5.35, 7.448, 15.313], [6.298, 4.621, 20.328], [3.51, 8.718, 23.737], [7.217, 2.226, 19.541], [8.753, 7.314, 24.224], [8.821, 7.499, 22.178], [7.008, 10.047, 18.103], [1.823, 3.118, 11.795], [5.192, 6.513, 20.149], [9.606, 10.357, 17.925], [1.851, 10.102, 17.149], [0.062, 5.351, 17.519], [2.954, 7.829, 17.296], [9.032, 2.853, 14.224], [10.067, 7.906, 13.952], [5.669, 1.778, 13.984], [4.989, 0.743, 18.853], [0.752, 7.39, 17.012], [7.108, 4.025, 18.266], [7.355, 4.986, 14.901], [9.863, 5.202, 15.03], [0.668, 1.315, 17.702], [5.111, 5.223, 15.26], [6.393, 3.536, 12.233], [10.4, 9.062, 16.03], [3.269, 0.218, 15.467], [7.677, 7.636, 10.405], [1.776, 3.85, 14.425], [8.657, 3.547, 16.756], [6.643, 10.388, 20.615], [5.447, 7.186, 18.056], [6.897, 7.808, 13.247], [2.116, 8.867, 14.862], [1.802, 8.014, 12.891], [10.078, 1.915, 19.674]]}, "structure_after_r2SCAN": {"cell_angstrom": [10.5, 10.5, 31.0], "elements": "O O O O O Si O Si O O O O Si O Si O Si O Si O O O O Si O Si Si Si O Si O O O Si O Si Si O Si Si O O Si O O Si O Si O O O O O O O Si Si O O O O Si O O O O O O Si O O Si O Hf O O O O Hf Hf O O Hf O O Hf O O Hf O Hf O O O O O Hf O Hf O O O O O O O Hf O O O Hf Hf Hf O O Hf O Hf Hf O O O Hf Hf Hf O O O O O O Hf Hf Hf O O Hf O O O O O O Hf O O O Gd O O La La O O O La O Gd O O Gd Gd O Gd Gd La La O O O O O La O", "tags": "000101110101011001100000000101101110000000101101110011000101111110111101122221211211221121212222121122221221211221121212221111222112111211111212111111111111111111111111111111", "positions_angstrom": [[1.98, 3.914, 8.013], [7.871, 2.614, 8.131], [5.545, 5.747, 6.635], [4.301, 6.743, 9.081], [4.013, 0.08, 6.055], [2.574, 1.606, 11.897], [3.553, 4.757, 10.634], [9.229, 1.023, 14.151], [9.98, 6.447, 5.253], [7.825, 0.215, 14.531], [4.756, 4.007, 8.403], [7.171, 0.245, 12.028], [0.583, 4.335, 8.743], [5.697, 8.526, 10.627], [5.29, 7.997, 13.46], [0.914, 9.46, 8.992], [7.845, 2.907, 6.516], [9.693, 0.537, 12.67], [2.304, 10.155, 9.493], [8.814, 4.104, 5.995], [8.344, 1.584, 5.68], [6.611, 7.559, 8.312], [1.002, 4.284, 5.599], [5.262, 9.753, 6.671], [1.362, 9.98, 6.479], [8.335, 0.04, 6.203], [10.143, 5.045, 6.094], [8.711, 0.105, 11.424], [5.351, 8.254, 6.048], [8.512, 3.794, 15.027], [9.068, 9.142, 10.937], [2.798, 0.661, 8.306], [2.302, 1.313, 13.46], [6.535, 0.263, 13.509], [10.352, 0.697, 15.24], [9.176, 7.733, 5.892], [5.084, 4.227, 6.833], [10.095, 8.07, 7.188], [2.203, 3.553, 6.425], [0.196, 9.522, 7.544], [6.27, 3.27, 6.265], [4.989, 9.603, 8.258], [5.027, 2.684, 12.796], [9.394, 0.018, 7.458], [8.818, 1.161, 10.208], [4.667, 5.224, 9.543], [2.123, 1.965, 6.12], [2.065, 4.61, 11.23], [5.394, 9.633, 13.806], [6.137, 5.273, 10.316], [6.756, 10.362, 6.542], [8.835, 9.25, 5.274], [1.755, 5.419, 12.587], [3.938, 7.608, 12.725], [10.26, 2.956, 8.915], [2.582, 0.539, 6.707], [6.294, 7.138, 6.765], [3.23, 8.905, 9.887], [7.734, 7.048, 6.084], [2.792, 4.928, 15.711], [8.276, 3.707, 10.42], [7.181, 4.456, 11.312], [8.029, 5.536, 12.149], [7.901, 7.613, 15.715], [2.033, 0.476, 10.878], [10.331, 5.324, 7.696], [4.096, 3.697, 13.627], [0.942, 5.066, 10.133], [8.79, 2.549, 9.435], [4.167, 1.877, 11.668], [3.7, 4.014, 6.017], [4.739, 8.371, 9.361], [4.915, 2.035, 21.707], [1.409, 6.937, 23.862], [4.907, 0.254, 25.39], [-0.341, 0.567, 23.564], [4.906, 3.061, 25.328], [0.152, 4.358, 20.113], [8.41, 1.687, 23.857], [2.998, 3.499, 17.371], [1.208, 9.57, 21.184], [1.407, 0.254, 25.385], [1.582, 5.788, 20.16], [6.923, 7.0, 19.884], [4.911, 8.314, 25.336], [4.91, 6.938, 23.867], [-0.25, 6.895, 19.805], [8.354, 1.638, 21.749], [3.16, 9.602, 24.962], [1.437, 7.032, 21.801], [-0.339, 9.604, 24.96], [1.058, 3.144, 16.676], [3.159, 0.568, 23.57], [8.41, 5.501, 25.387], [4.904, 5.5, 25.39], [6.663, 8.346, 23.385], [-0.241, 8.337, 21.295], [-0.341, 5.82, 23.568], [6.736, 2.765, 21.153], [4.443, 9.345, 16.632], [1.408, 5.5, 25.383], [3.159, 5.821, 23.567], [1.405, 3.061, 25.323], [6.658, 5.822, 23.575], [3.645, -0.306, 20.306], [3.152, 3.09, 23.373], [10.156, 4.35, 24.952], [1.374, 2.085, 21.673], [-0.341, 8.341, 23.382], [8.365, 4.069, 21.201], [8.135, 0.1, 19.132], [3.155, 4.351, 24.954], [4.908, 1.686, 23.861], [8.722, 9.355, 20.589], [8.294, 5.221, 18.36], [6.66, 9.604, 24.966], [2.182, 5.228, 18.314], [1.408, 1.686, 23.854], [6.813, 8.437, 21.255], [1.412, 8.312, 25.331], [8.408, 3.062, 25.326], [10.154, 3.092, 23.369], [2.984, 8.676, 21.227], [6.151, 8.223, 16.691], [10.004, 2.685, 21.065], [2.878, 7.41, 19.623], [6.657, 3.095, 23.375], [6.659, 0.572, 23.576], [8.411, 8.313, 25.339], [3.248, 1.655, 16.614], [4.954, 3.929, 17.027], [6.657, 4.351, 24.959], [8.555, 5.786, 20.209], [3.153, 2.812, 21.143], [3.23, 2.544, 19.181], [8.414, 0.255, 25.387], [8.299, 6.582, 14.004], [3.129, 4.764, 20.926], [4.91, 7.532, 21.599], [5.188, 7.32, 14.977], [6.012, 4.234, 20.003], [3.168, 8.344, 23.38], [6.912, 1.845, 19.241], [8.41, 6.94, 23.867], [8.486, 7.116, 21.835], [6.778, 9.738, 17.807], [1.789, 3.035, 11.626], [4.875, 6.106, 19.749], [9.377, 10.066, 17.666], [1.659, 9.795, 16.971], [-0.16, 5.07, 17.298], [2.678, 7.574, 17.045], [8.894, 2.615, 13.964], [9.867, 7.646, 13.712], [5.682, 1.607, 13.839], [4.726, 0.422, 18.575], [0.496, 7.105, 16.747], [6.9, 3.621, 17.914], [7.164, 4.688, 14.804], [9.673, 4.949, 14.825], [0.478, 1.057, 17.491], [4.913, 5.103, 15.148], [6.291, 3.423, 12.138], [10.135, 8.82, 15.81], [3.063, -0.033, 15.229], [7.603, 7.508, 10.435], [1.574, 3.628, 14.273], [8.571, 3.164, 16.507], [6.343, 10.019, 20.297], [5.175, 6.805, 17.631], [6.79, 7.58, 12.987], [1.879, 8.644, 14.636], [1.617, 7.825, 12.656], [9.745, 1.608, 19.409]]}, "run_times": ["melt and quench of 2 cells with the learned potential PET-MAD, 64 runs (174 atoms): 2,532 to 4,941 s each on 4 vCPUs (AMD EPYC, Intel Xeon).", "r²SCAN relaxation in VASP, 127 runs (174 atoms): 2,236 to 8,205 s each on 16 vCPUs (AMD EPYC, Intel Xeon).", "HSE06 single point in VASP, 4 runs (174 atoms): 1,864 to 2,504 s each on 16 vCPUs (AMD EPYC, Intel Xeon)."]}